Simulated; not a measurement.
{"formula": "Ca4Ti3O10", "space_group": "Pbca", "property": "core-level shift in X-ray photoemission", "of": {"line": "Ti 2p", "reference": "titanium, in space group 194"}, "method": {"name": "r²SCAN without spin–orbit coupling, with a core electron taken out of one atom in a supercell of 272 atoms, and the valence electrons relaxed (ΔSCF). Our own script subtracts the reference crystal's result", "program": "VASP 6.6.1, with our DFT code and pydefect 0.10.1 for a charged supercell's images", "known_error": "In our tests on 16 lines of oxides with a gap, 11 shifts were 0.4 to 1.5 eV above the measured ones, by 1.1 on average, and the others, which were Ti's and those of the narrow-gap Bi₂O₂Se, were up to 0.8 below them."}, "notes": ["The hole leaves the supercell charged. The screening part includes a correction of +0.17 eV for its periodic images, with the electrons' permittivity of 5.0 to 5.1 that our DFT code gives in r²SCAN.", "Counted from the valence band's top, as the known error's measurements of such crystals are too, a shift tells as much of that top as of the atom's charge. Counted from the Fermi level, as most spectra are, the line would lie higher by up to that top's real distance from the conduction band. The top is r²SCAN's, whose error differs between kinds of state, so a small shift between two crystals with unlike tops may be the functional's.", "The sites of Ti are numbered as the structure lists them, and a value without a site is the mean over its atoms.", "A positive shift is a higher binding energy than the reference's. The initial-state part is from the level's depth in the ground state, and the screening part is positive where the hole is screened less well than in the reference. Satellites, vibrations and surfaces are left out.", "The level's depth is from the crystal's own cell, and the screening part from two runs of the supercell with the same settings, with the hole and without. There the hole's atom is a species of its own, and the others may have softer PAW files.", "The reference was calculated at its measured structure.", "The remaining notes are on the crystal's structure and ground state.", "The gap in r²SCAN is typically 20 to 30% too narrow, by our tests."], "values": {"binding_energy_from_the_valence_band_top_eV": 455.04, "binding_energy_shift_eV": 1.24, "initial_state_part_eV": -0.56, "screening_part_eV": 1.81, "binding_energy_from_the_valence_band_top_by_site_eV": {"Ti1": 454.99, "Ti2": 455.07}, "binding_energy_shift_by_site_eV": {"Ti1": 1.19, "Ti2": 1.27}, "initial_state_part_by_site_eV": {"Ti1": -0.58, "Ti2": -0.55}, "screening_part_by_site_eV": {"Ti1": 1.77, "Ti2": 1.82}, "counted_from": "the valence band's top", "reference_counted_from": "the Fermi level"}, "structure": {"cell": {"a": 5.392, "b": 5.453, "c": 27.007}, "sites": [["Ca", "8c", 0.0056, 0.0391, 0.4304], ["Ca", "8c", 0.0073, 0.5408, 0.7949], ["Ti", "4a", 0, 0, 0], ["Ti", "8c", 0.0005, 0.0082, 0.8578], ["O", "8c", 0.0644, 0.5193, 0.2877], ["O", "8c", 0.0736, 0.5175, 0.5704], ["O", "8c", 0.2104, 0.7125, 0.1512], ["O", "8c", 0.2107, 0.7081, 0.8692], ["O", "8c", 0.2093, 0.7095, 0.9891]], "relaxed_in": "r²SCAN", "starting_structure": "a calculated one from the Materials Project"}, "ground_state": {"method": "r²SCAN", "program": "our DFT code", "energy_above_hull_meV_per_atom": 7, "magnetic_order": "none"}, "run_times": {"this_property": ["Our DFT code, r²SCAN DFPT permittivity and Born charges with their ground state (68 atoms, 30 k-points, further k-points of its own for the field's response): 2.5 min on 16 vCPUs (AMD EPYC).", "pydefect, image-charge correction: 1 s on 4 vCPUs (Intel Xeon).", "Its runs, timed or not, include those on its reference."]}}